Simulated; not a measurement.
{"formula": "RbMgF3", "space_group": "P6_3/mmc", "property": "point defect", "of": {"defect": "S on F's site", "site": ["F", "12k", 0.1659, 0.3318, 0.5797]}, "method": {"name": "r²SCAN supercell at one k-point, searched from several starting structures in PBEsol, relaxed in VASP, given its energies by single points in our DFT code, corrected for its size, and set against HSE06's band edges", "program": "VASP 6.6.1 for the supercells' structures, with our DFT code for their energies, our DFT code for the band edges and the permittivity, and pydefect 0.10.1 for the correction", "known_error": "Twenty-four acceptors' levels were 0.26 eV from measured ones on average, and mostly too deep; formation energies were 0.5 eV off for Schottky and Frenkel pairs, nearly all in halides, and a like calculation of neutral oxygen vacancies was 0.8 eV off. All those tests but the oxygen vacancies' had VASP's energies for the supercells, and not our DFT code's. The cells weren't relaxed again in our DFT code, which would usually change the energies only slightly. A capture's relaxation and emission peak are more sensitive to that."}, "notes": ["The remaining notes are on the crystal's structure and ground state.", "The gap of a halide in r²SCAN is typically 25 to 35% too narrow, by our tests."], "caution": "Some of these results are doubtful; see the notes after them.", "structure": {"cell": {"a": 5.827, "c": 14.191}, "sites": [["Rb", "2b", 0, 0, 0.25], ["Rb", "4f", "1/3", "2/3", 0.0977], ["Mg", "2a", 0, 0, 0], ["Mg", "4f", "1/3", "2/3", 0.6528], ["F", "6h", 0.5202, 0.0404, 0.25], ["F", "12k", 0.1659, 0.3318, 0.5797]], "relaxed_in": "r²SCAN", "starting_structure": "a calculated one from the Materials Project"}, "values": {"host_band_gap_eV": 9.3, "stable_charges": [3, 2, 1, 0, -1], "further_charges_may_be_stable": true, "transition_levels": [{"charges": "+3/+2", "above_valence_band_eV": 1.16, "below_conduction_band_eV": 8.14}, {"charges": "+2/+1", "above_valence_band_eV": 1.84, "below_conduction_band_eV": 7.46}, {"charges": "+1/0", "above_valence_band_eV": 2.95, "below_conduction_band_eV": 6.35}, {"charges": "0/-1", "above_valence_band_eV": 5.16, "below_conduction_band_eV": 4.14}], "formation_energy_with_fermi_level_at_valence_band_top_eV": {"+3": null, "+2": -1.89, "+1": null, "0": 2.9, "-1": 8.06}, "formation_energy_with_fermi_level_in_mid_gap_eV": 2.9, "growth_for_these_energies": {"favours_the_defect": "most", "chemical_potentials_from_elements_at_0_K_eV": {"S": -0.27, "F": -4.2}, "in_equilibrium_with": ["solid MgF₂ from the Materials Project", "solid Rb₂S₃ from the Materials Project", "solid Rb₂Mg₃S₄ (structure by analogy)"]}, "unpaired_electrons": {"+3": null, "+2": 1, "+1": null, "0": 1, "-1": 0}, "capture_of_a_carrier": {"charge_before": -1, "captures": "hole", "zero_phonon_line_eV": 5.15, "relaxation_energy_eV": 1.1, "mean_phonon_energy_meV": 54, "huang_rhys_factor": 20.4, "classical_barrier_to_nonradiative_capture_eV": 3.76, "emission_peak_if_radiative_eV": 4.06, "emission_width_at_300_K_eV": 0.65}}, "ground_state": {"method": "r²SCAN", "program": "our DFT code", "energy_above_hull_meV_per_atom": 0, "magnetic_order": "none"}, "notes_on_the_results": {"notes": ["Charges from +3 to −1 were calculated, in a supercell of 90 atoms whose images lie 10.1 Å apart. There, at one mean-value k-point, away from Γ, VASP relaxed 19 defect structures with PBEsol, and then, with r²SCAN, the best at each charge that the defect held. A relaxation stops, often at its first step in the second functional, once it is predicted to gain under 4 meV more in the first or 8 meV in the second, and that gain is counted. One that runs out of steps may have up to 50 meV left. The size correction (after Kumagai and Oba) uses a static permittivity of 5.6 to 6.0 by axis. Of two sites it is on the one that is lowest at a charge of −1, by 0.12 eV in PBEsol. Its other charges were started only there, and on another site its levels may differ.", "Aligned by the mean electrostatic potential, HSE06's valence-band top lies 1.10 eV below r²SCAN's, and its conduction-band bottom 0.19 eV above r²SCAN's, whose gap is 8.00 eV with the supercell's settings. Unless it is said below, a deep level stays put while those edges move, so its depth changes by that edge's shift.", "The formation energies and levels are from single points in our DFT code with r²SCAN, at the same k-point, on the structures that VASP relaxed: the perfect cell's and the defect's at charges of +3, +2, +1, 0 and −1. The elements' energies are our DFT code's too, as the chemical potentials are. The structures, the spins, the orbitals that decide which states count and the relaxation that follows a capture are VASP's. So are r²SCAN's own gap and band edges above, and the energy by which the perfect crystal traps a carrier, which therefore compares only roughly with the energies here.", "At a charge of −1, it has 2 Mg at 2.25 Å and 4 Rb at 2.99 to 3.04 Å, where F had 2 Mg at 1.98 to 2.02 Å and 4 Rb at 2.92 to 3.03 Å. At a charge of 0, with one unpaired electron and 81% of the atoms' spin on one S, it has 2 Mg at 2.33 Å and 4 Rb at 3.03 to 3.12 Å, where F had 2 Mg at 1.98 to 2.02 Å and 4 Rb at 2.92 to 3.03 Å. At a charge of +1, it has 1 F at 1.77 Å, where F had 2 Mg at 1.98 to 2.02 Å (of which 2 Mg are now 2.33 to 2.40 Å away), and one F atom has moved 1.1 Å towards the defect's site. At a charge of +2, with one unpaired electron and 73% of the atoms' spin on one S, it has 2 F at 1.76 to 2.03 Å, where F had 2 Mg at 1.98 to 2.02 Å (of which 2 Mg are now 2.36 to 2.52 Å away), and lies 0.3 Å off the site, and one F atom has moved 1.5 Å towards the defect's site. At a charge of +3, it has 3 F at 1.61 to 1.91 Å, where F had 2 Mg at 1.98 to 2.02 Å (of which 2 Mg are now 2.36 to 2.60 Å away), and lies 0.4 Å off the site, and 2 F atoms have moved 1.3 to 1.4 Å towards the defect's site.", "At a charge of −1 the defect can capture a hole from the valence-band top, which frees 5.15 eV. The atoms then move, by 2.2 amu^½ Å in mass-weighted distance, and give 1.10 eV to phonons, so the emission peaks at 4.06 eV. Of that relaxation, 0.52 eV is the correction for the cell's size, mostly for the ions' polarisation beyond it. The motion and its forces are only those within the cell. By the forces that set off that motion, the phonons' mean energy is 54 meV, and so the Huang–Rhys factor is 20. That makes the band 0.57 eV wide at half its height in the cold, and 0.65 eV at 300 K. The two states' parabolas cross 3.8 eV up, which is the classical barrier to capture without light. Any error in HSE06's gap passes into these energies. Stiff modes rule the phonons' mean energy, so the Huang–Rhys factor is a lower bound. The hole is taken from its band's edge, though by this method it first traps itself in this crystal, by 1.78 eV, which would lower the zero-phonon line by as much. In our tests in GaN, this method's emission peaks were 0.15 to 0.9 eV too low.", "The spin isn't settled, since with two unpaired electrons the charge of +1 lies only about 0.03 eV higher than with none.", "F₂ is taken as no richer than at 1000 K and 1 bar, and all else is at 0 K. With the Fermi level near enough to the valence-band top, or less than 1.24 eV below the conduction-band bottom, its energy is below zero, so it would form until it had pushed the Fermi level back.", "The size correction reaches 2.9 eV, so the energy at a charge of +3 is less sure. By this method, the last hole at a charge of +3 and +2 is bound hardly more deeply, if at all, than one that traps itself in the perfect crystal, which gains 1.78 eV with its self-interaction avoided. So it may belong or pass to the host, and those charges may not be stable. No charge more positive than +3 was calculated, though it may reach one, so a level may be missing, and the formation energy too high. Each charge's spin was chosen at a k-point that splits degenerate levels, and in PBEsol unless another came close there, so a higher one may be the true one. Only the nearest neighbours are listed, so longer bonds may be left out. HSE06 often makes so wide a gap too narrow, by a few tenths of an eV or, in the widest, by over 2 eV, so levels may lie further from one edge or both than is given, and one just inside the true gap may be missed. The edges' error also passes into the formation energies of charged states, and of those with a shallow or localised carrier.", "Another form of this crystal is 4 meV per atom lower, so this one may be unstable to a distortion that this supercell can't hold.", "With two or more holes, this defect may have a lower structure than the search found, since the atoms around it can then bond or move in more ways than were tried. So the values that this is likeliest to change aren't given, and the others are for the structures that were found."]}, "run_times": {"this_property": ["Our DFT code, r²SCAN single point (30 atoms, 32 k-points): 17 s on 4 vCPUs (AMD EPYC).", "Our DFT code, HSE06 single point (30 atoms, 32 k-points): 97 s on 16 vCPUs (AMD EPYC).", "Our DFT code, r²SCAN single point with band energies (30 atoms, 50 k-points, bands at 4 k-points): 20 s on 4 vCPUs (AMD EPYC).", "Our DFT code, r²SCAN DFPT Γ-point phonons, permittivity and Born charges with their ground state (30 atoms, 32 k-points, further k-points of its own for the field's response): 47 s on 16 vCPUs (AMD EPYC).", "pydefect, finite-size charge corrections, 22 runs: 2 to 4 s each on 4 vCPUs (AMD EPYC), summing to 64 s.", "Our DFT code, r²SCAN single point, 6 runs (90 atoms, 1 k-point): from 21 s to 2.6 min (spin-polarised) on 4 vCPUs (Intel Xeon), summing to 6.1 min.", "Its runs, timed or not, include those on the perfect crystal, and any on an element, but not those behind its hull of competing phases."]}}